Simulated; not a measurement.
{"title": "A matched pair for the selective deposition of Ru: Ru(EtCp)₂, with BuCCH as the inhibitor, on Ru(0001) and on SiOCH", "precursor": "Ru(EtCp)₂ [bis(ethylcyclopentadienyl)ruthenium]", "inhibitor": "BuCCH [1-hexyne]", "co-reactant": "H₂ [hydrogen]", "series": ["Selective deposition: Ru(EtCp)₂ [bis(ethylcyclopentadienyl)ruthenium], after each inhibitor, on two surfaces. The first is bare Ru(0001), and the second is methylated amorphous SiO₂ (a model of SiOCH), with 2.8 Si–CH₃ and 1.4 OH per nm²"], "method": "Plane-wave PAW DFT, on periodic slabs. Learned potentials quenched any glass and proposed the poses and paths, and r²SCAN+rVV10 refined the lowest, so it gives the structures, bond lengths and charges. The other functionals' energies are single points on those structures, with hybrids only where the slab has a gap. A lower pose or path may exist, and only a few sorts of first reaction were searched. On a layer those were up to three sorts at what is left of the surface, and one attack on the inhibitor.", "known_errors": "Such calculations failed our test of whether they predict a measured selectivity. A kinetic rule, which we fixed beforehand, turned their energies into a call of growth on one surface, on the other, or with no selectivity. It was right for 22 of 50 published cases (44%), where always saying “no selectivity” is right for 25. Of the 25 selective cases it got 6 and had 3 backwards, and it called 9 of the other 25 selective. Where all the functionals agreed it was right for 19 of 38. On 24 further cases it got 11, as does that same guess. This tests the slabs, the energies and that rule together, and says nothing of any one energy's accuracy. The simpler comparisons of rates that are given here weren't tested themselves, and neither they nor the methods' agreement should be read as a forecast of whether or where a film grows. Each surface is one small, ideal patch, which is taken to stay as it is. A rate is that of the most reactive site that was found, however scarce, so a face with few such sites can seem as reactive as one with many. Steps, grain boundaries, dirt, later reactions, the precursor's decomposition in the gas and the growth of nuclei are left out, so a ratio of first steps' rates isn't a film's selectivity. This method's transition states missed our check against measurements: r²SCAN+rVV10 put 18 of 19, mostly of small molecules on silicon and metals, lower against the gas than experiments do, and was off by 0.38 eV on average (76% of their mean size, or 3.7 decades in a rate at 250 °C), and rev-vdW-DF2 by 0.30 eV (59%). A second check judged r²SCAN+rVV10's mean errors by pass marks that we fixed beforehand. Its measurements are mostly of small molecules, and its desorptions mostly of weakly bound ones, near 200 K. The 55 free-energy barriers to desorption from metals were 22% off, mostly too high, which passes, but is no better than guessing one value for all (rev-vdW-DF2 was 30% off, mostly too low, and misses). Without Au and Ag r²SCAN+rVV10's error is 32%, which would miss. The 31 on bare oxides and graphite were 18% off, which passes (rev-vdW-DF2 was 29% off, and misses). The 20 prefactors of desorption were 1.5 decades off, mostly too high, which only just passes, but is no better than guessing one value for all. The 16 free-energy barriers to a first reaction on metals were 26% off, mostly too low, which misses (rev-vdW-DF2 was 26% off, mostly too low, and misses). The 14 free-energy barriers to a layer's decomposition on metals were 51% off, mostly too high, which misses, and is no better than guessing one value for all (rev-vdW-DF2 was 50% off, and misses). The worst was four times too high, in a perfect layer that left its fragments no free site, and 3 more layers gave no value. The 10 chances that a precursor reacts at a collision were 4.2 decades off, too high in 8, which misses, and is no better than guessing one value for all (rev-vdW-DF2 was 4.0 decades off, too high in 8, and misses). About half of those references are our estimates from the dose that saturates a face, whereas the calculation is for its best site. The 12 chances that H₂ or CH₄ reacts at a collision with a metal were 1.6 decades off, too high in 12, which passes (rev-vdW-DF2 was 1.0 decades off, too high in 10, and passes). The 43 full layers' densities were 27% off, which misses. On metals the outcome was right for 42 of 43 molecules that react on heating, and 18 of 27 that leave whole, which misses. Another 5 of its slowest cases hadn't ended. No rate was checked for a precursor of Mo, Ru or Hf, on a native oxide, or for any precursor on a layer. The SiOCH slab may not be in its lowest form. ", "definitions": "Energies are electronic ones, in eV, with no zero-point term. A binding energy, a top and a reaction energy count from the surface and the molecule apart, and are negative where they lie lower. A reaction's top is its highest saddle, or what stands in for one, and its products may lie higher still. Its barrier is that top above the whole molecule's bound state, as it's given. No barrier was searched between that state and the gas or a path's start, so the desorption barrier is taken as the binding's size. A reaction's values are those of the site where its path was followed, and its product may lie lower at another. A table of the fastest reaction's rates takes each method's own fastest at each temperature. But on a layer each reaction's way in from the gas was followed too, and gives the top where it's the harder step. A layer's loss counts from the intact layer, with any co-reactant apart. It's that of one of the better-held molecules, so a weaker one may go sooner, and the last ones later. A method that has no value for it is given r²SCAN+rVV10's in the fates. Those and the uptakes are a freshly dosed layer's, before any co-reactant. A star marks what is bound to the surface, and ·H a molecule or ligand that has taken up a hydrogen.", "rates": {"about": "Rates are by transition-state theory, from each named method's energies on r²SCAN+rVV10's structures, with a value for each temperature. The spread is the range of the methods' logarithms. rev-vdW-DF2 and optB88-vdW are close kin, so their agreement shows little. Gases are ideal, with their translation, rigid rotation, symmetry number and spin. Calculated vibrations are r²SCAN+rVV10's harmonic ones, of the whole molecule and of the surface's light atoms that it engages. A small imaginary one counts as real, and any under 50 cm⁻¹ is raised to that. Estimated vibrations come from a rule of ours, which turns a gas's rigid motions into soft vibrations and is fitted to calculated ones, so their prefactors are only typical ones. On 919 calculated states, most of them outside that fit, it misses the free energy's thermal part by 12% on average (about 13-fold in a rate at 280 °C), and by far more with bulky ligands, so it's shifted to match a like calculated state where there is one. For a bulky precursor that is bonded or reacting on an insulator's layer, that shift instead comes from fits of ours to how tightly its structure is held, made on about 4,000 calculated states. With each face left out in turn, they miss those states' thermal part by 5% on average (about threefold in a rate at 250 °C). They're less sure in the most crowded states, and at a top that is no saddle. On a conductor's layer the same fits are used, and are less sure, since they were made on insulators. They're corrected there by half of their mean miss on the clean face, for that precursor or else for others. Every site is taken to cover 0.2 nm², to match the calculated one, to ignore its neighbours and to trap each molecule that strikes it while it's empty. Desorption follows from that by detailed balance. “At once” marks a constant over kT/h, about 10¹³ s⁻¹, where this theory fails and no spread is given. A reaction's rate is how fast an unreacted site is converted for good, if that were its only reaction. A product can fall back until its by-product leaves, or until a further step uses it up, which is assumed to take a second. Only the time that a site spends unreacted is counted, so a rate can exceed that step's. A layer's group that leaves as a molecule counts as lost only once it's in the gas. An H atom that splits off an arriving molecule on a metal is assumed not to return. The rate includes the wait for a molecule, so it can't exceed the collisions, and methods that all reach that limit may still differ on the barrier. Tunnelling, other conformers and a weakly bound molecule's free gliding are left out, so the spread isn't the whole error. These are single steps on an ideal face, and not rates of growth.", "celsius": [150, 250, 350], "pressures_Pa": {"precursor": 10, "inhibitor": 100, "co-reactant": 100}}, "surfaces": {"Ru(0001)": {"is": "bare Ru(0001)", "work_function_eV": {"r²SCAN+rVV10": 5.15}}, "SiOCH": {"is": "methylated amorphous SiO₂ (a model of SiOCH), with 2.8 Si–CH₃ and 1.4 OH per nm²", "note": "This is one patch of 1.5 nm² of one glass, whose sites differ from each other and from other patches'. It has strained small rings, and hollows about 5 Å deep. Its methyls are all on top, where a real low-k film also has them inside, and often pores.", "slab's_band_edges_from_the_vacuum_eV": {"r²SCAN+rVV10": {"highest_filled": -7.73, "lowest_empty": -1.43}, "HSE06-D3(BJ)": {"highest_filled": -8.57, "lowest_empty": -1.24}}}}, "precursor_on_the_clean_surfaces": {"Ru(0001)": {"cell": "1.01 nm², 64 atoms before the gas, 3×3 k-points and 510 eV", "doubts": ["Some of these results are doubtful; see the notes after them."], "whole_molecule": {"shortest_distances_Å": {"its Ru to the face's Ru": 2.56, "its C to the face's Ru": 2.14}, "its_most_stretched_bond": "Ru–C, by 114%", "bader_charge_of_the_bound_molecule_e": -0.38, "binding_energy_eV": {"r²SCAN+rVV10": -3.15, "rev-vdW-DF2": -2.7, "optB88-vdW": -2.62, "spread": "0.53 eV (17%)"}, "vibrations": "calculated", "desorption": {"log10_prefactor_per_second_at_250_C": 18.1, "log10_rate_constant_per_second": {"r²SCAN+rVV10": [-20.3, -13.0, -8.0], "rev-vdW-DF2": [-15.0, -8.6, -4.3], "optB88-vdW": [-14.0, -7.9, -3.7], "spread": [6.3, 5.1, 4.3]}}}, "fastest_reaction_by_r²SCAN+rVV10_at_250_C": {"equation": "Ru(EtCp)₂ → C₁₄H₁₇Ru* + H*, by C–H scission", "doubts": ["Its top is the highest structure on the lowest way through all that DFT's search calculated, and may be no true saddle.", "Some of these results are doubtful; see the notes after them."], "sort": "scission of one of its C–H bonds", "lengths_at_its_top_Å": {"C–H, parting": 1.44}, "bader_charge_of_the_gas's_atoms_at_its_end_e": -0.59, "reaction_energy_eV": {"r²SCAN+rVV10": -3.94, "rev-vdW-DF2": -3.44, "optB88-vdW": -3.31, "spread": "0.63 eV (16%)"}, "vibrations": "calculated", "log10_prefactor_per_second_at_250_C": 13.0, "notes_on_the_results": {"doubts": ["An approximate top stands in for its transition state, so its rate is rough.", "On its path the molecule comes near its periodic image, so the values include that contact."]}}, "other_reactions": [{"equation": "Ru(EtCp)₂ → Ru(EtCp)* + EtCp*", "no_result": "DFT followed it, but its top, its product or its rate was unsound, so its values are left out. As calculated it wasn't clearly faster than those that are given, though it might be."}], "notes_on_the_results": {"doubts": ["The bound molecule comes within 2.3 Å of its periodic image, so its energy includes that contact.", "The bound molecule has a bond far longer than in the gas (Ru–C, by 114%), so it's only loosely called whole. Its binding, and the barriers that count from it, are those of a molecule that has already opened or partly come apart."]}}, "SiOCH": {"cell": "1.45 nm², 109 atoms before the gas, 1×1 k-points and 540 eV", "whole_molecule": {"shortest_distances_Å": {"its C to the face's H": 2.1}, "bader_charge_of_the_bound_molecule_e": 0.03, "binding_energy_eV": {"r²SCAN+rVV10": -0.84, "rev-vdW-DF2": -0.77, "optB88-vdW": -1.1, "HSE06-D3(BJ)": -0.97, "ωB97M-V": -0.9, "spread": "0.33 eV (39%)"}, "vibrations": "calculated", "desorption": {"log10_prefactor_per_second_at_250_C": 17.3, "log10_rate_constant_per_second": {"r²SCAN+rVV10": [8.6, 10.3, 11.4], "rev-vdW-DF2": [9.3, 10.9, 11.9], "optB88-vdW": [5.5, 7.8, 9.3], "HSE06-D3(BJ)": [7.0, 9.0, 10.3], "ωB97M-V": [7.8, 9.6, 10.8], "spread": [3.8, 3.1, 2.6]}}}, "fastest_reaction_by_r²SCAN+rVV10_at_250_C": {"equation": "O–H* + Ru(EtCp)₂ → O–Ru(EtCp)* + EtCpH", "doubts": ["Some of these results are doubtful; see the notes after them."], "sort": "exchange of its EtCp with the face's O–H", "lengths_at_its_top_Å": {"O–H, parting": 1.24, "H–C, forming": 1.35, "Ru–O, forming": 2.17}, "reaction_energy_with_the_by_product_in_the_gas_eV": {"r²SCAN+rVV10": 1.98, "rev-vdW-DF2": 1.89, "optB88-vdW": 1.57, "HSE06-D3(BJ)": 1.96, "ωB97M-V": 2.02, "spread": "0.45 eV (23%)"}, "desorption_barrier_of_the_by_product_eV": {"r²SCAN+rVV10": 1.73, "rev-vdW-DF2": 1.62, "optB88-vdW": 1.71, "HSE06-D3(BJ)": 1.57, "ωB97M-V": 1.57, "spread": "0.16 eV (9%)"}, "vibrations": "calculated", "log10_prefactor_per_second_at_250_C": 12.2, "notes_on_the_results": {"doubts": ["A stretch of its way has no located saddle, and a higher one may lie there."]}}}}, "inhibitor_on_the_clean_surfaces": {"Ru(0001)": {"cell": "1.01 nm², 64 atoms before the gas, 3×3 k-points and 510 eV", "whole_molecule": {"shortest_distances_Å": {"its C to the face's Ru": 2.13}, "its_most_stretched_bond": "C–C, by 19%", "bader_charge_of_the_bound_molecule_e": -0.67, "binding_energy_eV": {"r²SCAN+rVV10": -3.71, "rev-vdW-DF2": -3.35, "optB88-vdW": -3.19, "spread": "0.52 eV (14%)"}, "vibrations": "calculated", "desorption": {"log10_prefactor_per_second_at_250_C": 19.0, "log10_rate_constant_per_second": {"r²SCAN+rVV10": [-25.0, -16.6, -10.9], "rev-vdW-DF2": [-20.8, -13.1, -8.0], "optB88-vdW": [-18.8, -11.6, -6.7], "spread": [6.2, 5.0, 4.2]}}}, "fastest_reaction_by_r²SCAN+rVV10_at_250_C": {"equation": "BuCCH → C₆H₉* + H*, by C–H scission", "doubts": ["Some of these results are doubtful; see the notes after them."], "sort": "scission of its C–H bond", "lengths_at_its_top_Å": {"C–H, parting": 1.57}, "bader_charge_of_the_gas's_atoms_at_its_end_e": -1.05, "reaction_energy_eV": {"r²SCAN+rVV10": -3.86, "rev-vdW-DF2": -3.42, "optB88-vdW": -3.21, "spread": "0.65 eV (17%)"}, "vibrations": "calculated", "log10_prefactor_per_second_at_250_C": 13.3, "notes_on_the_results": {"doubts": ["By r²SCAN+rVV10 at 250 °C its H could return within a second, so its rate holds only if that H is carried off."]}}}}, "inhibitor_layers": {"Ru(0001)": {"form": "a layer of C₆H₉ from BuCCH, held by C–Ru bonds (BuCCH → C₆H₉* + ½ H₂)", "molecules_in_the_cell": 10, "molecules_per_nm2": 6.3, "height_Å": 7.8, "bonds_to_the_face": {"C–Ru": {"for_each_molecule": 5.0, "mean_Å": 2.12}}, "share_of_the_face_hidden_from_above": 1.0, "widest_opening_from_above_Å": 0.1, "widest_opening_with_one_missing_Å": 1.7, "energy_of_adding_the_first_eV": {"r²SCAN+rVV10": -3.19, "rev-vdW-DF2": -2.88, "optB88-vdW": -2.74, "spread": "0.45 eV (14%)"}, "loss_by_H₂": {"equation": "C₆H₉* + H₂ → BuCCH + H*", "doubts": ["Some of these results are doubtful; see the notes after them."], "reaction_energy_with_the_by_product_in_the_gas_eV": {"r²SCAN+rVV10": 1.53, "rev-vdW-DF2": 1.33, "optB88-vdW": 1.45, "spread": "0.20 eV (13%)"}, "vibrations": "calculated", "log10_rate_per_molecule_per_second": {"r²SCAN+rVV10": [-11.5, -8.6, -6.5], "rev-vdW-DF2": [-12.2, -9.1, -7.0], "optB88-vdW": [-12.8, -9.6, -7.4], "spread": [1.3, 1.0, 0.9]}, "notes_on_the_results": {"doubts": ["A stretch of its way has no located saddle, and a higher one may lie there.", "The layer is crowded, in that its weakest molecule gains 1.3 eV less than a lone one in r²SCAN+rVV10. Any one molecule's loss can relieve that, so a fast loss may only thin the layer."]}}}, "SiOCH": {"no_layer": "No layer was built, since by r²SCAN+rVV10 the whole molecule leaves within a second even at 100 °C, and no reaction that was found would leave a lasting product within an hour at 1 kPa and up to 400 °C."}}, "precursor_on_a_full_layer": {"Ru(0001)": {"cell": "1.57 nm², with 250 atoms in the slab and its layer, 2×2 k-points and a cutoff of 510 eV", "not_searched": ["No attack on the inhibitor was searched, since none of the usual sorts suits it and this precursor.", "The clean face's reaction Ru(EtCp)₂ → Ru(EtCp)* + EtCp* wasn't searched here."], "whole_molecule": {"shortest_distances_Å": {"its H to an inhibitor's H": 2.21}, "height_of_its_Ru_above_the_undisturbed_layer's_highest_heavy_atom_Å": 3.7, "bader_charge_of_the_bound_molecule_e": 0.01, "binding_energy_eV": {"r²SCAN+rVV10": -0.6, "rev-vdW-DF2": -0.53, "optB88-vdW": -0.79, "spread": "0.26 eV (43%)"}, "vibrations": "estimated", "desorption": {"log10_rate_constant_per_second": {"r²SCAN+rVV10": [12.5, "at once", "at once"], "rev-vdW-DF2": ["at once", "at once", "at once"], "optB88-vdW": [10.2, 11.8, 12.8]}}}}}, "precursor_on_a_layer_with_one_molecule_missing": {"Ru(0001)": {"cell": "1.57 nm², with 235 atoms in the slab and its layer, 2×2 k-points and a cutoff of 510 eV", "not_searched": ["No attack on the inhibitor was searched, since none of the usual sorts suits it and this precursor.", "The clean face's reaction Ru(EtCp)₂ → Ru(EtCp)* + EtCp* wasn't searched here."], "whole_molecule": {"shortest_distances_Å": {"its H to an inhibitor's H": 2.35}, "height_of_its_Ru_above_the_undisturbed_layer's_highest_heavy_atom_Å": 3.5, "bader_charge_of_the_bound_molecule_e": 0.01, "binding_energy_eV": {"r²SCAN+rVV10": -0.64, "rev-vdW-DF2": -0.55, "optB88-vdW": -0.82, "spread": "0.27 eV (42%)"}, "vibrations": "estimated", "desorption": {"log10_rate_constant_per_second": {"r²SCAN+rVV10": [12.0, "at once", "at once"], "rev-vdW-DF2": ["at once", "at once", "at once"], "optB88-vdW": [9.8, 11.4, 12.5]}}}, "fastest_reaction_by_r²SCAN+rVV10_at_250_C": {"equation": "Ru(EtCp)₂ → C₁₄H₁₇Ru* + H*, by C–H scission", "doubts": ["Some of these results are doubtful; see the notes after them."], "sort": "scission of one of its C–H bonds", "lengths_at_its_top_Å": {"C–H, parting": 1.69}, "reaction_energy_eV": {"r²SCAN+rVV10": 1.79, "rev-vdW-DF2": 2.21, "optB88-vdW": 1.89, "spread": "0.42 eV (23%)"}, "vibrations": "estimated", "log10_prefactor_per_second_at_250_C": 11.4, "notes_on_the_results": {"doubts": ["By r²SCAN+rVV10 at 250 °C its H could return within a second, so its rate holds only if that H is carried off."]}}}}, "comparison": {"about": "These are calculated steps on ideal slabs, and no forecast of whether or where a film grows, even where the methods agree. A rule that we built on such steps called 22 of 50 published cases of selective deposition rightly (44%), where always saying “no selectivity” gets 25. What follows comes from the same states as the rates above. The precursor's uptake is how often an empty site gains it for at least a second. Where the bound molecule stays that long, every collision is assumed to count, less any that a calculated saddle before that state turns back. Otherwise it's the collisions times the chance of its likeliest reaction that leaves its central atom there. It has a range where a product can fall back or carry that atom off, or where the whole molecule, if it ignored its neighbours, would fill most sites but leaves within a second, as the further step that uses that state up takes a second or no time. Where r²SCAN+rVV10 has a by-product leave within that second, its calculated exit is the further step, and gives no range. By our own criterion the inhibitor stays where a lone molecule takes the layer's form within 100 s at 100 Pa, and then can't return to the gas within a second. A form that loses an H to a metal, or an acidic one to a bare metallic nitride's N or a metal's adsorbed O (whose hop to the metal is assumed), stays instead unless it's over 0.2 eV uphill in free energy, with that H adsorbed or gone as H₂ at 0.1 Pa, and always where we lack the H's energy. The layer is then taken to be complete, unless heat removes one of its molecules, or takes one over the top of a scission on a metal (other than a β hydrogen's), within a second, which may only thin it, and the precursor then has no rate. Nor has it where a form that wouldn't last crosses such a top, or loses one of two fragments other than H, sooner than it returns to the gas. Otherwise, where no form stays the surface is taken to be clean, though a few molecules may still break there, and where only another form does, whose layer wasn't calculated, the precursor has no rate. A layer is full by our own cut-off on what a further molecule gains, and a missing molecule's site is as it was before the inhibitor came. Further bonds, cross-links and reactions of a molecule's leftover ligands are left out, and only a few sorts of loss were searched. A form that has given off a by-product is assumed not to return, though on a hydroxylated oxide it might, by taking a neighbouring OH's proton.", "the_inhibitor's_fate": {"Ru(0001)": {"note": "These leave out its decomposition, which has no calculated rate.", "r²SCAN+rVV10": ["stays unless it decomposes", "stays unless it decomposes", "stays unless it decomposes"], "rev-vdW-DF2": ["stays unless it decomposes", "stays unless it decomposes", "stays unless it decomposes"], "optB88-vdW": ["stays unless it decomposes", "stays unless it decomposes", "stays unless it decomposes"]}, "SiOCH": {"r²SCAN+rVV10": ["reacts too slowly to stay", "reacts too slowly to stay", "reacts too slowly to stay"], "rev-vdW-DF2": ["reacts too slowly to stay", "reacts too slowly to stay", "reacts too slowly to stay"], "optB88-vdW": ["reacts too slowly to stay", "reacts too slowly to stay", "reacts too slowly to stay"], "HSE06-D3(BJ)": ["reacts too slowly to stay", "reacts too slowly to stay", "reacts too slowly to stay"], "ωB97M-V": ["reacts too slowly to stay", "reacts too slowly to stay", "reacts too slowly to stay"]}}, "log10_of_the_precursor's_uptake_on_Ru(0001)_over_that_on_SiOCH": {"without the inhibitor": {"r²SCAN+rVV10": ["18.8 to 22.8", 18.6, 15.6], "rev-vdW-DF2": ["19.1 to 22.0", 17.8, 15.0], "optB88-vdW": ["14.4 to 18.1", 14.7, 12.4], "spread": [4.7, 3.9, 3.2]}}, "at_250_C": {"the inhibitor": "By r²SCAN+rVV10, on Ru(0001) the inhibitor stays unless it decomposes, and on SiOCH it reacts too slowly to stay. On Ru(0001) no rate is given for the layer's loss by heat. The film's own surface is like Ru(0001), so in this model further doses of the inhibitor would fare on the film as they do there.", "without the inhibitor": "By r²SCAN+rVV10, on Ru(0001) the precursor binds by 3.2 eV and stays, and is assumed to be taken up at every collision, which is an upper limit, as any barrier on its way in is left out. On Ru(0001) its bound state already has a bond far longer than in the gas, and so is partly reacted. On SiOCH the precursor is taken up by reacting (O–H* + Ru(EtCp)₂ → O–Ru(EtCp)* + EtCpH), at under 10^-10 s⁻¹. On SiOCH part of that reaction's way has no calculated top, so the rate may be too high. Its calculated uptake is at least tenfold faster on Ru(0001) by all 3 methods."}}, "run_times": {"about": "Measured hours of all the calculations that this pair draws on, most of which other records share. A card is a GPU.", "programs": ["dft", "dft", "PET-MAD-S 1.6.0", "simple-dftd3 1.7"], "r²SCAN+rVV10": {"core_hours": 2217.41, "card_hours": 0.3}, "rev-vdW-DF2": {"core_hours": 217.31}, "optB88-vdW": {"core_hours": 195.11}, "HSE06-D3(BJ)": {"core_hours": 1.56, "card_hours": 0.08}, "ωB97M-V": {"core_hours": 5.19, "card_hours": 0.18}, "searches, and other runs": {"core_hours": 597.11, "card_hours": 0.24}}}